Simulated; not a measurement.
{"material": "amorphous SiO₂/largely crystalline HfO₂ with an oxide layer of 50% La and 50% Mo", "family": "dipole layers between amorphous silica and largely crystalline hafnia", "design": {"dopant": "La", "codopant": "Mo", "share": 50}, "added_cations_1e14_per_cm2": {"La": 3.63, "Mo": 3.63}, "method": "Learned potentials made this structure. NEP89 quenched the two films, and PET-MAD relaxed them, and then, with every mass set to 25 u, melted the middle of the stack at 5000 K, held it at 3200 K for 4.5 ps, cooled it to 1400 K in 9 ps and then to 100 K, and relaxed it. r²SCAN at 500 eV (PAW, Γ point, dipole correction) then relaxed it for up to 12 steps, towards 0.12 eV/Å. Atoms tagged 0 stayed where the potentials put them, and those tagged 2 moved as one body. The undoped stacks' and crystalline oxides' values were calculated beforehand in the DFT code, with the same PAW files. A threshold shift is the vacuum step of a blank, which is the same stack with a layer of HfO₂, less this stack's.", "check_against_measurements": "This method missed its check: for six elements, differences between mean shifts were 0.32 V off, where 0.25 was allowed and predicting no change gives 0.44. That supports a large change's direction, and not its size. The other quantities are unchecked. No measured shift was compared for Mo.", "limits": "There is no silicon channel, gate metal or fixed charge, and the layer was put at the interface by hand. The potentials have no explicit long-range electrostatics. PET-MAD's energies favour large dipoles more than r²SCAN's do, so it probably exaggerates differences between layers. The slab's free faces can set its gap. The melt's height is fixed by an assumed volume for each oxide, which the added thickness mostly repeats.", "note": "This is one small glass. Its step scatters from glass to glass by 0.6 to 1.2 V, depending on the layer, so only the mean of many is a prediction. A state's shares are as the DFT code divides it among the atoms, and another division would give other shares.", "zero_of_the_shifts": "The blank only adds HfO₂ to HfO₂, which should shift nothing, yet its vacuum step lies 0.26 ± 0.05 V from that of the stack with no layer, for an unknown cause. So the zero of these shifts is unsure by about that much, and those from the blank were mostly more negative than the measured ones.", "threshold_shift_of_all_cells_V": {"mean": -0.446, "standard_error": 0.066, "cells": 127, "mean_from_the_stack_with_no_layer": -0.179}, "r2SCAN": {"vacuum_step_hafnia_less_silica_eV": -0.874, "slab_gap_eV": 2.439, "highest_filled_state_shares": {"O": 0.92, "Si": 0.0, "Hf": 0.01, "Mo": 0.0, "La": 0.07}, "lowest_empty_state_shares": {"O": 0.42, "Si": 0.0, "Hf": 0.0, "Mo": 0.56, "La": 0.01}, "threshold_shift_V": -1.032, "largest_force_left_eV_per_angstrom": 0.068, "dopants": {"La": {"effective_coordination_number": 4.42, "oxygen_bond_angstrom": 2.369, "share_of_its_oxygens_on_Si": 0.22, "share_of_its_oxygens_on_Hf": 0.44}, "Mo": {"effective_coordination_number": 3.81, "oxygen_bond_angstrom": 1.767, "share_of_its_oxygens_on_Si": 0.07, "share_of_its_oxygens_on_Hf": 0.33}}, "Si_O_Si_bridges": 46, "oxygens_on_one_Si": 4, "O_O_bonds": 0}, "structure_from_the_learned_potentials": {"cell_angstrom": [10.5, 10.5, 30.0], "elements": "O O O O O Si O Si O O O O Si O Si O Si O Si O O O O Si O Si Si Si O Si O O O Si O Si Si O Si Si O O Si O O Si O Si O O O O O O O Si Si O O O O Si O O O O O O Si O O Si O Hf O O O O Hf Hf O O Hf O O Hf O O Hf O Hf O O O O O Hf O Hf O O O O O O O Hf O O O Hf Hf Hf O O Hf O Hf Hf O O O Hf Hf Hf O O O O O O Hf Hf Hf O O Hf O O O O O O Hf Mo O O La O O O La O Mo O O O Mo O O Mo O O O O O La La O O", "tags": "00010111010101100110000000010110111000000010110111001100010111111011110112222121121122112121222212112222122121122112121222111122211211121111121211111111111111111111111111", "positions_angstrom": [[1.98, 3.914, 7.796], [7.871, 2.614, 7.913], [5.545, 5.747, 6.418], [4.802, 7.819, 10.028], [4.013, 0.08, 5.837], [1.28, 1.658, 11.706], [4.498, 5.636, 13.051], [1.84, 4.692, 11.079], [9.98, 6.447, 5.036], [8.164, 2.614, 12.494], [4.756, 4.007, 8.185], [6.031, 1.203, 11.167], [0.583, 4.335, 8.525], [6.841, 9.458, 9.957], [4.069, 8.671, 11.209], [0.914, 9.46, 8.775], [7.845, 2.907, 6.298], [1.518, 3.231, 11.727], [2.099, 10.431, 9.363], [8.814, 4.104, 5.777], [8.344, 1.584, 5.463], [6.611, 7.559, 8.095], [1.002, 4.284, 5.382], [5.262, 9.753, 6.453], [1.362, 9.98, 6.261], [8.335, 0.04, 5.985], [10.143, 5.045, 5.876], [8.726, 1.283, 11.781], [5.351, 8.254, 5.83], [5.679, 4.556, 13.408], [10.295, 1.182, 12.276], [2.798, 0.661, 8.089], [9.592, 4.886, 12.574], [6.527, 10.192, 11.369], [7.081, 1.683, 15.41], [9.176, 7.733, 5.674], [5.084, 4.227, 6.616], [10.095, 8.07, 6.971], [2.203, 3.553, 6.207], [0.196, 9.522, 7.326], [6.27, 3.27, 6.048], [4.989, 9.603, 8.04], [5.212, 2.536, 11.409], [9.394, 0.018, 7.24], [8.71, 1.423, 10.167], [4.334, 3.841, 9.702], [2.123, 1.965, 5.902], [3.113, 6.445, 13.117], [7.927, 10.416, 12.187], [3.251, 4.885, 10.289], [6.756, 10.362, 6.325], [8.835, 9.25, 5.056], [3.255, 7.835, 12.293], [5.275, 9.412, 12.042], [10.26, 2.956, 8.698], [2.582, 0.539, 6.49], [6.294, 7.138, 6.547], [3.078, 9.673, 10.402], [7.734, 7.048, 5.866], [2.527, 6.628, 14.591], [8.432, 4.006, 10.3], [8.312, 4.193, 11.95], [6.983, 4.937, 12.511], [1.867, 5.67, 12.359], [1.381, 1.07, 10.243], [10.331, 5.324, 7.478], [5.749, 3.81, 10.516], [0.76, 5.063, 9.947], [8.75, 2.782, 9.269], [5.094, 3.063, 12.925], [3.7, 4.014, 5.799], [5.82, 8.602, 9.028], [9.86, 0.577, 14.839], [1.767, 7.333, 23.437], [5.264, 0.65, 24.964], [0.016, 0.963, 23.138], [5.263, 3.457, 24.902], [10.369, 5.193, 19.278], [8.767, 2.082, 23.432], [5.216, 1.038, 19.605], [8.645, 2.344, 21.261], [1.764, 0.65, 24.959], [3.516, 3.686, 20.879], [5.293, 2.359, 21.294], [5.268, 8.71, 24.91], [5.267, 7.334, 23.441], [3.932, 3.127, 16.383], [1.752, 10.105, 21.072], [3.517, 9.998, 24.536], [1.64, 7.586, 21.157], [0.018, 10.0, 24.534], [7.706, 9.501, 16.63], [3.516, 0.964, 23.144], [8.767, 5.897, 24.962], [5.262, 5.896, 24.964], [7.02, 8.742, 22.959], [1.751, 1.087, 19.6], [0.016, 6.216, 23.142], [8.764, 1.126, 19.612], [5.228, 10.104, 21.057], [1.765, 5.896, 24.958], [3.516, 6.217, 23.142], [1.763, 3.457, 24.897], [7.016, 6.218, 23.149], [10.494, 2.378, 19.485], [3.51, 3.486, 22.947], [0.014, 4.746, 24.526], [7.033, 10.423, 19.299], [0.016, 8.737, 22.956], [5.308, 8.513, 18.069], [0.059, 3.803, 20.825], [3.512, 4.747, 24.528], [5.265, 2.082, 23.435], [8.737, 4.848, 21.214], [1.903, 4.867, 20.741], [7.018, 10.0, 24.54], [5.343, 7.618, 21.245], [1.765, 2.082, 23.428], [7.022, 9.037, 20.856], [1.769, 8.708, 24.906], [8.765, 3.458, 24.901], [0.011, 3.488, 22.943], [1.542, 6.461, 19.302], [5.506, 6.531, 19.354], [0.012, 9.036, 20.848], [8.791, 10.158, 21.073], [7.014, 3.491, 22.949], [7.016, 0.967, 23.15], [8.768, 8.709, 24.914], [5.026, 5.771, 17.56], [3.455, 10.36, 19.287], [7.014, 4.747, 24.533], [6.988, 3.735, 20.787], [3.5, 8.889, 20.774], [7.248, 7.648, 19.373], [8.771, 0.651, 24.961], [8.755, 6.302, 19.826], [1.803, 2.336, 21.291], [5.129, 4.875, 20.58], [5.428, 0.911, 17.474], [8.926, 1.396, 17.459], [3.525, 8.74, 22.954], [8.792, 7.616, 21.384], [8.767, 7.336, 23.442], [8.751, 1.814, 15.762], [3.515, 7.242, 19.441], [1.696, 1.733, 17.536], [0.103, 5.551, 14.483], [2.091, 0.866, 12.921], [10.25, 7.712, 19.269], [0.368, 8.993, 13.083], [6.105, 3.795, 17.008], [6.027, 4.58, 14.957], [0.855, 10.349, 13.943], [7.193, 5.12, 19.147], [9.762, 7.118, 15.731], [9.056, 3.517, 15.633], [5.999, 9.755, 16.976], [6.94, 2.453, 19.24], [0.024, 10.374, 19.179], [2.302, 3.323, 16.963], [2.272, 4.801, 17.99], [1.351, 3.71, 15.543], [5.051, 9.258, 15.59], [3.569, 2.452, 19.309], [1.652, 9.707, 15.332], [10.186, 8.745, 17.02], [3.631, 7.37, 16.55], [3.86, 2.407, 10.438], [1.64, 7.499, 17.542]]}, "structure_after_r2SCAN": {"cell_angstrom": [10.5, 10.5, 30.0], "elements": "O O O O O Si O Si O O O O Si O Si O Si O Si O O O O Si O Si Si Si O Si O O O Si O Si Si O Si Si O O Si O O Si O Si O O O O O O O Si Si O O O O Si O O O O O O Si O O Si O Hf O O O O Hf Hf O O Hf O O Hf O O Hf O Hf O O O O O Hf O Hf O O O O O O O Hf O O O Hf Hf Hf O O Hf O Hf Hf O O O Hf Hf Hf O O O O O O Hf Hf Hf O O Hf O O O O O O Hf Mo O O La O O O La O Mo O O O Mo O O Mo O O O O O La La O O", "tags": "00010111010101100110000000010110111000000010110111001100010111111011110112222121121122112121222212112222122121122112121222111122211211121111121211111111111111111111111111", "positions_angstrom": [[1.98, 3.914, 7.796], [7.871, 2.614, 7.913], [5.545, 5.747, 6.418], [4.829, 7.836, 10.037], [4.013, 0.08, 5.837], [1.31, 1.659, 11.725], [4.527, 5.623, 13.003], [1.84, 4.699, 11.078], [9.98, 6.447, 5.036], [8.222, 2.625, 12.478], [4.756, 4.007, 8.185], [6.117, 1.256, 11.09], [0.583, 4.335, 8.525], [6.869, 9.479, 9.929], [4.098, 8.704, 11.205], [0.914, 9.46, 8.775], [7.845, 2.907, 6.298], [1.537, 3.237, 11.722], [2.096, 10.434, 9.367], [8.814, 4.104, 5.777], [8.344, 1.584, 5.463], [6.611, 7.559, 8.095], [1.002, 4.284, 5.382], [5.262, 9.753, 6.453], [1.362, 9.98, 6.261], [8.335, 0.04, 5.985], [10.143, 5.045, 5.876], [8.774, 1.286, 11.774], [5.351, 8.254, 5.83], [5.726, 4.57, 13.38], [10.33, 1.179, 12.3], [2.798, 0.661, 8.089], [9.655, 4.904, 12.522], [6.566, 10.234, 11.333], [7.126, 1.736, 15.279], [9.176, 7.733, 5.674], [5.084, 4.227, 6.616], [10.095, 8.07, 6.971], [2.203, 3.553, 6.207], [0.196, 9.522, 7.326], [6.27, 3.27, 6.048], [4.989, 9.603, 8.04], [5.269, 2.562, 11.385], [9.394, 0.018, 7.24], [8.768, 1.416, 10.159], [4.341, 3.856, 9.705], [2.123, 1.965, 5.902], [3.156, 6.452, 13.098], [7.956, 10.431, 12.172], [3.243, 4.887, 10.268], [6.756, 10.362, 6.325], [8.835, 9.25, 5.056], [3.316, 7.854, 12.298], [5.289, 9.497, 12.002], [10.26, 2.956, 8.698], [2.582, 0.539, 6.49], [6.294, 7.138, 6.547], [3.081, 9.672, 10.393], [7.734, 7.048, 5.866], [2.576, 6.655, 14.57], [8.43, 3.999, 10.285], [8.364, 4.204, 11.937], [7.033, 4.948, 12.484], [1.902, 5.698, 12.336], [1.397, 1.075, 10.255], [10.331, 5.324, 7.478], [5.758, 3.866, 10.507], [0.757, 5.066, 9.943], [8.757, 2.774, 9.267], [5.173, 3.062, 12.91], [3.7, 4.014, 5.799], [5.836, 8.612, 9.029], [9.968, 0.548, 14.937], [1.626, 7.436, 23.394], [5.123, 0.753, 24.922], [-0.125, 1.066, 23.096], [5.122, 3.56, 24.86], [10.245, 5.269, 19.246], [8.626, 2.186, 23.389], [5.078, 1.128, 19.557], [8.499, 2.439, 21.214], [1.623, 0.753, 24.917], [3.379, 3.77, 20.839], [5.154, 2.451, 21.251], [5.127, 8.813, 24.868], [5.127, 7.437, 23.398], [3.928, 3.2, 16.428], [1.61, 10.202, 21.023], [3.376, 10.101, 24.493], [1.514, 7.68, 21.108], [-0.123, 10.103, 24.492], [7.715, 9.637, 16.64], [3.375, 1.067, 23.102], [8.626, 6.0, 24.919], [5.121, 5.999, 24.922], [6.88, 8.845, 22.917], [1.611, 1.171, 19.55], [-0.125, 6.319, 23.1], [8.629, 1.217, 19.574], [5.093, 10.203, 21.005], [1.624, 5.999, 24.915], [3.375, 6.32, 23.099], [1.622, 3.56, 24.854], [6.875, 6.321, 23.106], [10.364, 2.46, 19.465], [3.369, 3.589, 22.904], [-0.127, 4.849, 24.484], [6.907, 10.503, 19.255], [-0.125, 8.84, 22.914], [5.236, 8.644, 18.021], [-0.062, 3.895, 20.787], [3.371, 4.85, 24.486], [5.124, 2.185, 23.393], [8.604, 4.943, 21.181], [1.781, 4.965, 20.71], [6.877, 10.103, 24.498], [5.196, 7.72, 21.2], [1.624, 2.185, 23.386], [6.89, 9.128, 20.818], [1.629, 8.811, 24.863], [8.624, 3.561, 24.858], [-0.13, 3.591, 22.901], [1.422, 6.538, 19.254], [5.373, 6.614, 19.319], [-0.124, 9.121, 20.797], [8.663, 10.252, 21.03], [6.873, 3.594, 22.907], [6.876, 1.07, 23.108], [8.627, 8.812, 24.871], [4.934, 5.888, 17.511], [3.319, 10.437, 19.234], [6.874, 4.85, 24.491], [6.852, 3.823, 20.755], [3.365, 8.985, 20.729], [7.114, 7.721, 19.36], [8.63, 0.754, 24.919], [8.631, 6.382, 19.793], [1.676, 2.434, 21.245], [4.991, 4.965, 20.536], [5.374, 1.013, 17.424], [8.793, 1.633, 17.436], [3.384, 8.843, 22.912], [8.673, 7.71, 21.337], [8.627, 7.439, 23.399], [8.776, 1.869, 15.698], [3.391, 7.354, 19.375], [1.595, 1.796, 17.488], [0.117, 5.62, 14.467], [2.14, 0.877, 12.922], [10.133, 7.786, 19.214], [0.418, 8.997, 13.116], [6.083, 3.903, 17.004], [6.082, 4.628, 14.922], [0.936, 10.345, 13.973], [7.068, 5.195, 19.11], [9.684, 7.158, 15.674], [9.156, 3.539, 15.438], [5.99, 9.871, 16.95], [6.793, 2.54, 19.211], [-0.118, 10.456, 19.118], [2.282, 3.381, 16.967], [2.173, 4.829, 18.023], [1.4, 3.8, 15.516], [5.101, 9.374, 15.531], [3.437, 2.533, 19.264], [1.791, 9.671, 15.311], [10.116, 8.807, 16.946], [3.563, 7.551, 16.526], [3.903, 2.415, 10.438], [1.528, 7.516, 17.47]]}, "run_times": ["melt and quench of 2 cells with the learned potential PET-MAD, 64 runs (170 atoms): 2,538 to 6,444 s each on 4 vCPUs (AMD EPYC, Intel Xeon).", "r²SCAN relaxation, 128 runs (170 atoms): 143 to 1,009 s each on 16 vCPUs (AMD EPYC, Intel Xeon).", "HSE06 single point, 4 runs (170 atoms): 505 to 1,265 s each on 16 vCPUs (AMD EPYC, Intel Xeon)."]}